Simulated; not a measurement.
{"formula": "K2GeSi3O9", "space_group": "P6_3/m", "property": "electric field gradients and quadrupole couplings", "method": {"name": "r²SCAN", "program": "dft", "known_error": "In our tests on 74 crystals, 83 quadrupole couplings of various elements lay typically 10% from the measured ones, and within 25% four times in five, though small ones can be far off."}, "notes": ["The gradients are for atoms at rest. Vzz is the tensor's principal value of largest size. A coupling is the size of eQVzz/h, for the isotope's tabulated quadrupole moment Q (Stone, IAEA, INDC(NDS)-0833, 2021). A site's number counts its element's sites in the structure's order.", "The remaining notes are on the crystal's structure and ground state.", "The gap in r²SCAN is typically 20 to 30% too narrow, by our tests."], "caution": "Some of these results are doubtful; see the notes after them.", "structure": {"cell": {"a": 6.701, "c": 9.73}, "sites": [["K", "4f", "1/3", "2/3", 0.0567], ["Ge", "2b", 0, 0, 0], ["Si", "6h", 0.371, 0.1292, 0.25], ["O", "6h", 0.4887, 0.4112, 0.25], ["O", "12i", 0.018, 0.7779, 0.6088]], "relaxed_in": "r²SCAN", "starting_structure": "a guess, made by putting other elements into another crystal's structure, and relaxing or resizing it with learned potentials"}, "values": {"sites": {"K": {"Vzz_1e21_V_per_m2": 3.3, "asymmetry": 0.0, "Vzz_axis": "along c", "isotope": "39K", "quadrupole_coupling_size_MHz": 4.81, "highest_NQR_line_MHz": 2.4}, "Ge": {"Vzz_1e21_V_per_m2": -1.29, "asymmetry": 0.0, "isotope": "73Ge", "quadrupole_coupling_size_MHz": 6.11, "highest_NQR_line_MHz": 1.02}, "Si": {"Vzz_1e21_V_per_m2": 3.48, "asymmetry": 0.81}, "O1": {"Vzz_1e21_V_per_m2": 7.83, "asymmetry": 0.39, "isotope": "17O", "quadrupole_coupling_size_MHz": 4.84, "highest_NQR_line_MHz": 1.41}, "O2": {"Vzz_1e21_V_per_m2": 8.84, "asymmetry": 0.31, "isotope": "17O", "quadrupole_coupling_size_MHz": 5.47, "highest_NQR_line_MHz": 1.61}}}, "ground_state": {"method": "r²SCAN", "program": "dft", "energy_above_hull_meV_per_atom": 0, "magnetic_order": "none"}, "notes_on_the_results": {"notes": ["Where the asymmetry is near 1, Vzz's sign and axis say little."]}, "run_times": {"this_property": ["r²SCAN single point with electric field gradients (30 atoms, 144 k-points): 4 s on 16 vCPUs (AMD EPYC)."]}}